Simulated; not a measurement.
{"formula": "RhPtGe4", "space_group": "C2/c", "property": "relaxed structure and formation energy", "method": {"name": "r²SCAN", "program": "dft", "known_error": "On alloys and other crystals with few anions or none in our tests, it missed measured formation enthalpies by 0.05 eV per atom and volumes by 1.5% on average. Its competing phases and elements may have used any of our builds. Put on one zero, their energies agreed within 0.13 meV per atom in nine of ten, but about one magnetic run in fifty ended in another state."}, "notes": ["A learned potential took the relaxation's first steps, and DFT finished it. No distortion of lower symmetry was looked for, except any that an order of spins or orbitals brings, so the crystal may be unstable against one.", "The values with spin–orbit coupling rest on a further run, with no atom moved. All the others leave it out.", "The hull is built from a list of measured and predicted phases of these elements, in the same method. Most of those were relaxed by a learned potential and then loosely by DFT, which in a few left the potential's cell as it was.", "In our tests the cohesive energies of 22 transition metals missed by 0.4 eV per atom on average, and a compound carries its elements' errors in proportion.", "The states at the Fermi level are averaged over about 0.1 eV.", "A label such as Ge1 counts that element's sites, in the structure's order.", "The formation energy is relative to fcc Rh, fcc Pt and diamond Ge.", "Our list of phases has no other structure of this formula, so none was compared."], "structure": {"cell": {"a": 7.926, "b": 13.569, "c": 5.52, "beta": 134.06}, "sites": [["Rh", "4e", 0, 0.0481, 0.25], ["Pt", "4e", 0, 0.698, 0.25], ["Ge", "8f", 0.183, 0.4512, 0.7342], ["Ge", "8f", 0.1901, 0.1946, 0.6179]], "relaxed_in": "r²SCAN", "before_relaxation": {"source": "a calculated one from the Alexandria database", "space_group": "C2/c", "cell": {"a": 8.013, "b": 13.613, "c": 5.567, "beta": 133.91}, "sites": [["Rh", "4e", 0, 0.0464, 0.25], ["Pt", "4e", 0, 0.6991, 0.25], ["Ge", "8f", 0.1825, 0.4505, 0.7325], ["Ge", "8f", 0.1905, 0.1935, 0.6192]]}}, "values": {"formation_energy_eV_per_atom": -0.28, "energy_above_hull_meV_per_atom": 99, "cohesive_energy_eV_per_atom": 4.72, "band_gap_eV": 0.0, "states_at_fermi_level_per_eV_per_atom": 0.33, "unenhanced_sommerfeld_coefficient_mJ_per_K2_per_mol_of_atoms": 0.77, "density_g_per_cm3": 9.16, "volume_Å3_per_atom": 17.77, "magnetic_order": "none", "formation_energy_with_spin_orbit_eV_per_atom": -0.272, "band_gap_with_spin_orbit_eV": 0.0, "states_at_fermi_level_with_spin_orbit_per_eV_per_atom": 0.33, "dimensions_of_bonding": 3, "is_polar": false, "nearest_neighbours_Å": {"Rh–Ge": 2.45, "Pt–Ge": 2.51}, "neighbours": {"Rh": "6 Ge (2 at 2.45, 2 at 2.47 and 2 at 2.49 Å) and 2 Rh at 3.05 Å", "Pt": "6 Ge (2 at 2.51, 2 at 2.53 and 2 at 2.54 Å) [octahedron, angles 74 to 110°]", "Ge1": "2 Rh at 2.45 and 2.49 Å, 1 Pt at 2.53 Å and 1 Ge at 2.53 Å", "Ge2": "1 Rh at 2.47 Å, 2 Pt at 2.51 and 2.54 Å and 2 Ge at 2.56 and 2.92 Å"}, "shortest_distances_of_other_pairs_Å": {"Pt–Pt": 3.18}, "lowest_mixture_of_other_formulas": [{"formula": "RhPtGe2", "space_group": "P2_1/m", "share_of_atoms": 0.667, "formation_energy_eV_per_atom": -0.569, "structure_is_from": "OQMD"}, {"formula": "Ge", "share_of_atoms": 0.333}], "energy_above_that_mixture_meV_per_atom": 99}, "notes_on_the_results": {"notes": ["No lower state came from starting with parallel spins."]}, "run_times": {"relaxation_and_ground_state": ["The learned potential PET-MAD, first guess at the structure, which DFT may not use (12 atoms): 11 s on 4 vCPUs (AMD EPYC).", "r²SCAN single point, 2 runs (12 atoms): 22 s (147 k-points, light settings) and 26 s (45 k-points, spin-polarised) on 4 vCPUs (Intel Xeon).", "r²SCAN single point, 3 runs (12 atoms): from 10 s (147 k-points, spin-polarised, light settings) to 20 s (400 k-points) on 16 vCPUs (Intel Xeon), summing to 45 s.", "r²SCAN relaxation (12 atoms, 180 k-points, 7 steps): 26 s on 16 vCPUs (Intel Xeon).", "r²SCAN single point with band energies (12 atoms, 200 k-points, bands at 276 k-points): 23 s on 16 vCPUs (Intel Xeon).", "r²SCAN single point with density of states (12 atoms, 90 k-points, 720-point k-mesh for the density of states): 21 s on 16 vCPUs (Intel Xeon).", "r²SCAN+SOC single point with density of states (12 atoms, 90 k-points, 720-point k-mesh for the density of states): 62 s on 16 vCPUs (Intel Xeon).", "Together these used 51 vCPU-minutes."]}}